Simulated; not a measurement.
{"formula": "C6H6AgBF4N4", "space_group": "Pc", "property": "orbital make-up of the electronic states", "method": {"name": "r²SCAN+rVV10, with Löwdin's projections of the states", "program": "our DFT code", "known_error": "In our tests on 61 crystals, our DFT code and VASP agreed within 0.05 eV on a centre and 1 point on a share nine times in ten, but another choice of orbitals often changes a share by 10 to 60% of itself, and typically moves a centre by 0.1 eV, or by 0.3 for an early metal's d and 0.7 for a metal's p."}, "notes": ["Our DFT code projects the states on free atoms' orbitals, made orthogonal by Löwdin's method, and our own script averages over energy, so counts and shares are approximate.", "A shell's centre is the mean energy of the middle 80% of its filled states, over all its element's atoms, and its marks are the means around their 10% and 90% points. Its count includes its share of the bonds, so a formally empty shell has one too.", "Energies are from the valence-band top, and states are counted down to −12 eV. A shell may have gaps between its marks, so its centre is a mean and needn't be a level. Weight in a distant band can pull a mark far out, and the centre too.", "The shares of the highest filled and the lowest empty state are means over any states that are degenerate with them. Those within 0.3 eV can differ, since a flatter band nearby can outweigh that state.", "The rest of the states lies in shells that aren't named, such as most elements' outer s, or in no orbital, as between the atoms. Most metals' empty p shells aren't projected on, so their neighbours' counts and shares take in part of that weight.", "The remaining notes are on the crystal's structure and ground state.", "r²SCAN+rVV10 puts Cu's and Ag's filled d levels too high, so such a compound's gap is typically 0.6 to 1.1 eV too narrow, and can close."], "caution": "Some of these results are doubtful; see the notes after them.", "structure": {"cell": {"a": 5.198, "b": 7.634, "c": 12.745, "beta": 115.1}, "sites": [["Ag", "2a", -0.0011, 0.1255, 0.0008], ["B", "2a", 0.0719, 0.4007, 0.5046], ["C", "2a", 0.3153, 0.0122, 0.3551], ["C", "2a", 0.4019, 0.228, 0.7786], ["C", "2a", 0.4366, 0.0473, 0.7817], ["C", "2a", 0.5592, 0.0549, 0.219], ["C", "2a", 0.5689, 0.2364, 0.2126], ["C", "2a", 0.6958, 0.0055, 0.6515], ["N", "2a", 0.2127, 0.1218, 0.8924], ["N", "2a", 0.2678, 0.2665, 0.8453], ["N", "2a", 0.7051, 0.2746, 0.1467], ["N", "2a", 0.7838, 0.129, 0.1086], ["H", "2a", 0.1964, 0.3832, 0.8606], ["H", "2a", 0.2993, 0.1435, 0.3833], ["H", "2a", 0.4584, 0.3278, 0.7325], ["H", "2a", 0.4936, 0.3379, 0.2511], ["H", "2a", 0.7333, 0.1379, 0.6314], ["H", "2a", 0.7487, 0.3931, 0.1221], ["F", "2a", 0.3646, 0.3943, 0.5348], ["F", "2a", 0.9395, 0.5027, 0.9005], ["F", "2a", 0.9574, 0.2332, 0.489], ["F", "2a", 1.0263, 0.4874, 0.5928]], "relaxed_in": "r²SCAN+rVV10", "starting_structure": "a measured one from the Crystallography Open Database"}, "values": {"filled_shells": {"Ag 4d": {"electrons_per_atom": 9.8, "centre_eV": -2.22, "lower_mark_eV": -3.9, "upper_mark_eV": -0.9}, "B 2p": {"electrons_per_atom": 0.8, "centre_eV": -7.47, "lower_mark_eV": -7.6, "upper_mark_eV": -6.4}, "C 2p": {"electrons_per_atom": 2.8, "centre_eV": -5.61, "lower_mark_eV": -10.4, "upper_mark_eV": -1.2}, "N 2p": {"electrons_per_atom": 3.4, "centre_eV": -6.08, "lower_mark_eV": -11.0, "upper_mark_eV": -1.5}, "H 1s": {"electrons_per_atom": 0.6, "centre_eV": -7.85, "lower_mark_eV": -11.1, "upper_mark_eV": -5.2}, "F 2p": {"electrons_per_atom": 5.6, "centre_eV": -5.23, "lower_mark_eV": -8.0, "upper_mark_eV": -3.7}}, "shares_within_0.3_eV_of_the_valence_band_top_percent": {"C 2p": 45, "Ag 4d": 27, "N 2p": 20, "the rest": 8}, "shares_within_0.3_eV_of_the_conduction_band_bottom_percent": {"N 2p": 46, "C 2p": 43, "the rest": 9}, "shares_of_the_highest_filled_state_percent": {"C 2p": 48, "Ag 4d": 25, "N 2p": 19, "the rest": 7}, "shares_of_the_lowest_empty_state_percent": {"C 2p": 46, "N 2p": 44, "the rest": 9}}, "ground_state": {"method": "r²SCAN+rVV10", "program": "our DFT code", "energy_above_hull_meV_per_atom": 223, "magnetic_order": "none"}, "notes_on_the_results": {"notes": ["What a shell has below the lowest energy that is counted, as in the 2s bands of N, O and F, is left out, so its count can be short. That limit may run through a band here, so the marks and centres of C 2p, N 2p and H 1s may depend on it.", "The remaining notes are on the crystal's structure and ground state.", "The crystal's relaxation moved far from the starting structure.", "Its volume ends 8% smaller than in the measured structure from which it began. The calculation leaves out thermal and zero-point expansion."]}, "run_times": {"this_property": ["Our DFT code, r²SCAN+rVV10 single point with density of states (44 atoms, 60 k-points, 440-point k-mesh for the density of states): 2.4 min on 16 vCPUs (AMD EPYC)."]}}